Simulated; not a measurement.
{"formula": "Ba3MoO6", "space_group": "R-3", "property": "lattice thermal conductivity", "of": {"temperature_K": 600}, "method": {"name": "the phonons' Boltzmann equation with three-phonon, four-phonon and isotope scattering, and wave-like tunnelling between branches, on forces from r²SCAN", "program": "The DFT code, phono3py 4.13 and FourPhonon 1.3, with our own scripts for the force constants", "known_error": "In our tests near 300 K, some in PBEsol, crystals that were too anharmonic for this method or had imaginary modes came out at 0.3 to 4 times the measured value."}, "notes": ["The crystal is taken as perfectly ordered, and any mixing of its elements on one kind of site, as in a solid solution, would usually lower the conductivity, and greatly if their masses differ widely.", "An element's sites are numbered in the order in which the structure lists them.", "Wavevectors q are in the reciprocal axes of the conventional cell.", "The remaining notes are on the crystal's structure and ground state.", "The gap in r²SCAN is typically 20 to 30% too narrow, by our tests."], "caution": "Some of these results are doubtful; see the notes after them.", "values": {"conductivity_W_per_m_K": null}, "structure": {"cell": {"a": 10.305, "c": 11.999}, "sites": [["Ba", "18f", 0.0401, 0.2692, 0.2064], ["Mo", "3a", 0, 0, 0], ["Mo", "3b", 0, 0, 0.5], ["O", "18f", 0.0249, 0.1635, 0.9059], ["O", "18f", 0.0225, 0.1674, 0.4104]], "relaxed_in": "r²SCAN", "starting_structure": "a calculated one from the Alexandria database"}, "ground_state": {"method": "r²SCAN", "program": "dft", "energy_above_hull_meV_per_atom": 60, "magnetic_order": "none"}, "notes_on_the_results": {"notes": ["The conductivity isn't settled, since at 600 K the calculated widths of its phonons are on average 8.3% of their frequencies, and we trust this perturbation theory only up to 8%. The fitted force constants give no imaginary phonon.", "The solution itself came to 1.55 W/(m K), as a mean over directions. That and the figures below may be far off, and count as no values. In our tests, crystals that were too anharmonic mostly came out at 0.4 to 0.9 times their measured conductivities, but CuI at 4 times. The force constants were fitted to the forces in 70 randomly displaced supercells, with Born charges found by perturbation theory with r²SCAN.", "By direction, the solution came to 1.62 W/(m K) in the plane of a and b, and 1.42 along c.", "The heat capacity is 2.14 MJ/(m³ K). In displacements as large as classical thermal motion's, the cubic forces are 24% of the harmonic ones. The strongest bonds set that figure, which says little of a loosely held atom. Over all the modes, most of which carry little heat, the phonons' widths are on average 8.3% of their frequencies. Four-phonon collisions make 11% of the scattering of those that carry the heat.", "Half of the heat is carried by phonons below 36 cm⁻¹, and nine tenths below 98, in a spectrum that reaches 731 and whose widest gap runs from 640 to 716. Half is carried by free paths of over 21 nm, in modes that hold 0.50% of the heat capacity. Half is carried by phonons that are faster than 2.1 km/s, and half by those that live longer than 8.4 ps. These medians follow whichever modes still carry the heat, so more scattering can raise them.", "By frequency, in steps of 25 cm⁻¹ from zero, the shares of the heat are 24, 51, 11, 4, 3, 1, 0, 0, 0 and 0%, with 5% above 250. By branch, counted from the lowest at each wavevector, the first 6 carry 23, 31, 26, 3, 2 and 1%, and the other 54 together 14%.", "These are the 8 modes with the largest shares of the heat on this mesh of 375 wavevectors, each with its number of equivalent wavevectors, its frequency, speed and lifetime, and their joint share: branch 3 at q = (1/5, 0, 0), ×6, 36 cm⁻¹, 4.6 km/s, 14 ps, 9.4%; branch 2 at q = (1/5, 0, 0), ×6, 18 cm⁻¹, 2.4 km/s, 33 ps, 6.4%; branch 3 at q = (0, 1/5, 1/5), ×6, 42 cm⁻¹, 4.3 km/s, 8.6 ps, 4.3%; branch 3 at q = (1/5, 0, 1/5), ×6, 41 cm⁻¹, 4.2 km/s, 8.3 ps, 3.9%; branch 2 at q = (1/5, 0, 1/5), ×6, 22 cm⁻¹, 2.4 km/s, 22 ps, 3.3%; branch 3 at q = (0, 0, 1/5), ×2, 25 cm⁻¹, 4.4 km/s, 18 ps, 3.0%; branch 1 at q = (1/5, 0, 1/5), ×6, 19 cm⁻¹, 2.1 km/s, 22 ps, 2.5%; branch 2 at q = (0, 1/5, 1/5), ×6, 20 cm⁻¹, 2.1 km/s, 21 ps, 2.4%. The modes nearest Γ also stand for the longer waves that the mesh misses, so their shares, and those of the lowest frequencies, depend on the mesh.", "It would be 8% higher without four-phonon scattering, the same with one isotope of each element, and the same by relaxation times. Tunnelling between modes gives 31% of it, or 0.48 W/(m K), which is left out of the shares of the heat above. Our own correction for the longest sound waves, which phono3py's mesh samples poorly, gives 12% of the conductivity. In grains of 100 nm, whose walls scatter every phonon, it is 1.30 W/(m K), or 84% as much. That includes 0.47 W/(m K) of tunnelling, which was calculated again with the walls' scattering added to the modes' widths. Of the heat in those grains, tunnelling aside, half is carried below 39 cm⁻¹ and nine tenths below 120, and the lowest three branches carry 74%. With tunnelling, the conductivity within such a grain is 1.35 W/(m K) along a, 1.35 along b and 1.21 along c. Tunnelling isn't calculated again for the mean values without four-phonon scattering and with one isotope of each element, but is held at 0.48 W/(m K).", "By the fitted force constants, the lowest optical mode at Γ is 61 cm⁻¹, with 87% of its kinetic energy on Ba; and the lowest mode of the waves that double the cell, at q = (1/2, 0, 1/2), is 42 cm⁻¹, with 74% of its kinetic energy on Ba, 14% on Mo (14% on Mo2) and 12% on O (10% on O2). A mode can be low because its atoms are heavy, so these shares needn't show which atom is held most loosely.", "At 600 K its phonons are strongly damped. Heat then also shifts their frequencies, which is left out, and can change the value by a third or more.", "A separate calculation of its harmonic spectrum, by frozen waves, found no imaginary mode at its own wavevectors.", "The remaining notes are on the crystal's structure and ground state.", "Another structure of this formula, one from Alexandria in space group P2_1/c, lies 37 meV per atom below the crystal."]}, "run_times": {"this_property": ["Drawing of randomly displaced supercells: 3 s on 4 vCPUs (AMD EPYC).", "r²SCAN single point, 72 runs: from 7 s (60 atoms, 4 k-points) to 38 s (100 atoms, 2×2×2 k-mesh) on 16 vCPUs (AMD EPYC), summing to 17 min.", "r²SCAN single point, 2 runs (80 atoms, 2 k-points): 15 to 20 s each on 4 vCPUs (AMD EPYC).", "r²SCAN DFPT permittivity and Born charges with their ground state (20 atoms, 54 k-points, further k-points of its own for the field's response): 21 s on 16 vCPUs (AMD EPYC).", "phono3py and FourPhonon, phonon Boltzmann transport with three-phonon scattering and randomly sampled four-phonon processes, after a fit of force constants to given forces (20 atoms, 375 three-phonon q-points): 5.8 min on 16 vCPUs (AMD EPYC).", "Together these used 6.2 vCPU-hours."]}}